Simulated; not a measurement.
{"formula": "KPbBiBr6", "space_group": "P-31c", "property": "relaxed structure and formation energy", "method": {"name": "r²SCAN+rVV10", "program": "dft"}, "notes": ["A learned potential took the relaxation's first steps, and DFT finished it. No distortion of lower symmetry was looked for, except any that an order of spins or orbitals brings, so the crystal may be unstable against one.", "The values with spin–orbit coupling rest on a further run, with no atom moved. All the others leave it out. In our tests on four compounds of Pb, formation energies lay 0.12 eV per atom below measured enthalpies on average without the coupling, and 0.03 below with it.", "The hull is built from a list of measured and predicted phases of these elements, in the same method. Most of those were relaxed by a learned potential and then loosely by DFT, which in a few left the potential's cell as it was.", "Without spin–orbit coupling, which lowers free atoms of Tl, Pb, Bi and Po, the cohesive energy is too high.", "The formation energy is relative to bcc K, fcc Pb, rhombohedral Bi and solid Br₂.", "Our list of phases has no other structure of this formula, so none was compared.", "Without spin–orbit coupling, the gap in r²SCAN+rVV10 of a compound of Pb, Bi or Po can be far wider than the real one, as it is in PbTe and Bi₂Te₃.", "With spin–orbit coupling a gap in r²SCAN+rVV10 is usually too narrow, so it needn't be nearer the real one than the gap without."], "structure": {"cell": {"a": 7.566, "c": 13.587}, "sites": [["K", "2b", 0, 0, 0], ["Pb", "2c", "1/3", "2/3", 0.25], ["Bi", "2d", "2/3", "1/3", 0.25], ["Br", "12i", 0.0158, 0.3716, 0.6257]], "relaxed_in": "r²SCAN+rVV10", "before_relaxation": {"source": "a calculated one from the Alexandria database", "space_group": "P-31c", "cell": {"a": 7.682, "c": 14.433}, "sites": [["K", "2b", 0, 0, 0], ["Pb", "2c", "1/3", "2/3", 0.25], ["Bi", "2d", "2/3", "1/3", 0.25], ["Br", "12i", 0.0164, 0.3729, 0.6324]]}}, "values": {"formation_energy_eV_per_atom": -1.144, "energy_above_hull_meV_per_atom": 33, "cohesive_energy_eV_per_atom": 2.86, "band_gap_eV": 3.33, "gap_is_direct": true, "least_direct_gap_eV": 3.33, "density_g_per_cm3": 4.61, "volume_Å3_per_atom": 37.42, "magnetic_order": "none", "formation_energy_with_spin_orbit_eV_per_atom": -1.068, "band_gap_with_spin_orbit_eV": 2.46, "least_direct_gap_with_spin_orbit_eV": 2.46, "dimensions_of_bonding": 3, "is_polar": false, "nearest_neighbours_Å": {"Bi–Br": 2.87, "Pb–Br": 3.02, "K–Br": 3.24}, "neighbours": {"K": "6 Br at 3.24 Å [KBr₆ octahedron, angles 85 to 95°]", "Pb": "6 Br at 3.02 Å [PbBr₆ octahedron, angles 82 to 95°]", "Bi": "6 Br at 2.87 Å [BiBr₆ octahedron, angles 87 to 95°]", "Br": "1 Bi at 2.87 Å, 1 Pb at 3.02 Å and 1 K at 3.24 Å"}, "lowest_mixture_of_other_formulas": [{"formula": "K2BiBr5", "space_group": "Pnma", "share_of_atoms": 0.444, "formation_energy_eV_per_atom": -1.449, "structure_is_by_analogy": true}, {"formula": "PbBr2", "space_group": "Pnma", "share_of_atoms": 0.333, "formation_energy_eV_per_atom": -1.055, "structure_is_from": "the Materials Project"}, {"formula": "BiBr3", "space_group": "C2/m", "share_of_atoms": 0.222, "formation_energy_eV_per_atom": -0.814, "structure_is_from": "the Materials Project"}], "energy_above_that_mixture_meV_per_atom": 33}, "notes_on_the_results": {"notes": ["Through its 6 Br, Pb shares edges with 3 Bi. Through its 6 Br, Bi shares edges with 3 Pb. That count leaves out K.", "No moments survive from a start with parallel spins.", "The band gap is direct, at Γ."], "on_the_method": {"known_error": "On compounds with a large volume per atom in our tests, it missed measured formation enthalpies by 0.06 eV per atom and volumes by 1.7% on average. Its competing phases and elements may have used any of our builds. Put on one zero, their energies agreed within 0.13 meV per atom in nine of ten, but about one magnetic run in fifty ended in another state."}}, "run_times": {"relaxation_and_ground_state": ["The learned potential PET-MAD, first guess at the structure, which DFT may not use (18 atoms): 12 s on 4 vCPUs (AMD EPYC).", "r²SCAN+rVV10 single point, 2 runs (18 atoms): 7 s (12 k-points) and 13 s (18 k-points, spin-polarised) on 4 vCPUs (AMD EPYC).", "r²SCAN+rVV10 relaxation, 2 runs (18 atoms): 13 s (75 k-points, 2 steps) and 24 s (18 k-points, 7 steps) on 16 vCPUs.", "r²SCAN+rVV10 single point with band energies (18 atoms, 18 k-points, bands at 30 k-points): 14 s on 16 vCPUs (Intel Xeon).", "r²SCAN+rVV10 single point with band energies (18 atoms, 18 k-points, bands at 3 k-points): 9 s on 4 vCPUs (AMD EPYC).", "r²SCAN+rVV10+SOC single point with band energies, 2 runs (18 atoms, 12 k-points): 19 s (bands at 8 k-points) and 34 s (with a search for the band edges over many further k-points) on 16 vCPUs.", "Together these used 30 vCPU-minutes."]}}